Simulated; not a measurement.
{"formula": "Y2Zn4GaAl3", "space_group": "P-4m2", "property": "Bader charges", "method": {"name": "r²SCAN, with Bader's analysis of the density", "program": "our DFT code", "known_error": "In our tests on over 100 crystals, our DFT code's and VASP's mean charges of an element differed by 0.01 e in the median, and by about 0.3 e at most, in perchlorates, where our DFT code's match a calculation with all the electrons."}, "notes": ["Sites are numbered by element in the order of the structure's list, and are given only where an element's atoms differ by 0.05 e or more.", "A Bader charge is not an oxidation state: in a salt it's usually smaller, and in an alloy it also counts how the atoms share the space.", "Our own script averages the atoms' charges, and gives any maximum of the density on a bond between two like atoms of a non-metal or metalloid to those atoms.", "Electrons between the atoms, as in an electride, count as an atom's unless the density has a maximum there."], "values": {"mean_charges_e": {"Y": 1.62, "Zn": -1.29, "Ga": -0.49, "Al": 0.8}, "charges_of_unlike_sites_e": {"Zn1": -1.11, "Zn2": -1.09, "Zn3": -1.47, "Al1": 0.94, "Al2": 0.74}, "mean_basin_volumes_Å3": {"Y": 16.8, "Zn": 22.1, "Ga": 19.9, "Al": 13.3}}, "structure": {"cell": {"a": 4.102, "c": 10.803}, "sites": [["Y", "2g", 0, 0.5, 0.249], ["Zn", "1a", 0, 0, 0], ["Zn", "1b", 0.5, 0.5, 0], ["Zn", "2g", 0, 0.5, 0.6405], ["Ga", "1c", 0.5, 0.5, 0.5], ["Al", "1d", 0, 0, 0.5], ["Al", "2g", 0, 0.5, 0.8641]], "relaxed_in": "r²SCAN", "starting_structure": "a calculated one from the Alexandria database"}, "ground_state": {"method": "r²SCAN", "program": "our DFT code", "energy_above_hull_meV_per_atom": 47, "magnetic_order": "none"}, "run_times": {"this_property": ["Our DFT code, r²SCAN single point with Bader charges (10 atoms, 486 k-points): 37 s on 4 vCPUs (AMD EPYC)."]}}